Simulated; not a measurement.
{"formula": "BaPdAuGaSn", "space_group": "P4/nmm", "property": "Bader charges", "method": {"name": "r²SCAN, with Bader's analysis of the density", "program": "our DFT code", "known_error": "In our tests on over 100 crystals, our DFT code's and VASP's mean charges of an element differed by 0.01 e in the median, and by about 0.3 e at most, in perchlorates, where our DFT code's match a calculation with all the electrons."}, "notes": ["A Bader charge is not an oxidation state: in a salt it's usually smaller, and in an alloy it also counts how the atoms share the space.", "Our own script averages the atoms' charges, and gives any maximum of the density on a bond between two like atoms of a non-metal or metalloid to those atoms.", "Electrons between the atoms, as in an electride, count as an atom's unless the density has a maximum there.", "The values leave out spin–orbit coupling."], "structure": {"origin_choice": 2, "cell": {"a": 4.664, "c": 10.839}, "sites": [["Ba", "2c", 0.25, 0.25, 0.233], ["Pd", "2a", 0.75, 0.25, 0], ["Au", "2c", 0.25, 0.25, 0.6591], ["Ga", "2c", 0.25, 0.25, 0.9012], ["Sn", "2b", 0.75, 0.25, 0.5]], "relaxed_in": "r²SCAN", "starting_structure": "a calculated one from the Open Quantum Materials Database"}, "values": {"mean_charges_e": {"Ba": 1.31, "Pd": -0.72, "Au": -1.07, "Ga": 0.3, "Sn": 0.17}, "mean_basin_volumes_Å3": {"Ba": 25.5, "Pd": 22.7, "Au": 28.3, "Ga": 16.7, "Sn": 24.7}}, "ground_state": {"method": "r²SCAN", "program": "our DFT code", "energy_above_hull_meV_per_atom": 57, "magnetic_order": "none"}, "run_times": {"this_property": ["Our DFT code, r²SCAN single point with Bader charges (10 atoms, 384 k-points): 34 s on 4 vCPUs (AMD EPYC)."]}}